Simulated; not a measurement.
{"formula": "Ga2SiSe", "space_group": "I-42d", "property": "point defect", "of": {"defect": "Se vacancy"}, "method": {"name": "DD-RSH-CAM supercell at one k-point, with the atoms held where r²SCAN left them after a search in PBEsol, and corrected for its size", "program": "VASP 6.6.1, with our DFT code for the band gap and the permittivities, and pydefect 0.10.1 for the correction", "known_error": "Seven anion vacancies' levels were 0.2 eV from measured ones on average."}, "notes": ["Charges from +2 to −2 were calculated, in a supercell of 48 atoms whose images lie 10.7 Å apart. There, at one mean-value k-point, away from Γ, VASP relaxed 13 defect structures with PBEsol, and then, with r²SCAN, the best at each charge that the defect held. A relaxation stops, often at its first step in the second functional, once it is predicted to gain under 4 meV more in the first or 8 meV in the second, and that gain is counted. One that runs out of steps may have up to 50 meV left. The size correction (after Kumagai and Oba) uses a static permittivity of 14.1 to 14.6 by axis.", "The remaining notes are on the crystal's structure and ground state.", "The gap in r²SCAN is typically 20 to 30% too narrow, by our tests."], "caution": "Some of these results are doubtful; see the notes after them.", "structure": {"cell": {"a": 5.679, "c": 11.481}, "sites": [["Ga", "8d", 0.2233, 0.25, 0.125], ["Si", "4a", 0, 0, 0], ["Se", "4b", 0, 0, 0.5]], "relaxed_in": "r²SCAN", "starting_structure": "a calculated one from the Alexandria database"}, "values": {"host_band_gap_eV": 1.83, "stable_charges": [2, 0, -2], "further_charges_may_be_stable": true, "transition_levels": [{"charges": "+2/0", "above_valence_band_eV": 0.57, "below_conduction_band_eV": 1.25}, {"charges": "0/-2", "above_valence_band_eV": 1.17, "below_conduction_band_eV": 0.66}]}, "ground_state": {"method": "r²SCAN", "program": "our DFT code", "energy_above_hull_meV_per_atom": 37, "magnetic_order": "none"}, "notes_on_the_results": {"notes": ["VASP then ran DD-RSH-CAM on five of the defect's structures and on the perfect cell, with the atoms held. Those are the states that were stable in r²SCAN or might become so, and the hybrid hasn't tested any other charge. The valence-band top is the perfect cell's highest level, moved by r²SCAN's step from its k-point to the true top, and the gap of 1.8 eV is DD-RSH-CAM's by our DFT code. DD-RSH-CAM's share of exact exchange falls from 100% at short range to 9% at long range, which is the inverse of the crystal's electronic permittivity, and is half way between at 0.4 Å.", "As the Fermi level rises through the gap, the defect's charge goes from +2 to 0, then −2. (+2/0) lies 0.57 eV above the valence-band top and 1.25 eV below the conduction-band bottom. It takes more than one electron at once (negative U), and there the charge +1 lies 0.14 eV higher. (0/−2) lies 1.17 eV above the valence-band top and 0.66 eV below the conduction-band bottom. It takes more than one electron at once, but there the charge −1 lies 0.09 eV higher, so near that a negative U isn't shown.", "Counting from the valence-band top, the study from r²SCAN's energies, in HSE06's gap of 1.8 eV, has (+2/0) at 0.53 eV; (0/−2) at 1.16 eV. That puts (+2/0) 1.22 eV and (0/−2) 0.59 eV below HSE06's conduction-band bottom.", "At a charge of +2, its 4 nearest Ga (at first 2.56 Å away) move about 0.4 Å outwards. At a charge of 0, its 4 nearest Ga (at first 2.56 Å away) move by up to 0.3 Å outwards and 0.6 Å inwards. At a charge of −2, its 4 nearest Ga (at first 2.56 Å away) move about 0.55 Å inwards.", "The study in r²SCAN has these doubts, which the hybrid hasn't tested. With the Fermi level at the conduction-band bottom, Si on Se's site and a distant vacancy of Si together cost 2.0 eV less, so there this vacancy may turn into such a pair."]}, "run_times": {"this_property": ["Our DFT code, r²SCAN DFPT permittivity and Born charges with their ground state (8 atoms, 147 k-points, further k-points of its own for the field's response): 35 s on 16 vCPUs (AMD EPYC).", "Our DFT code, RPA@r²SCAN dielectric matrix at one q-point with its ground state (8 atoms, 4 k-points, 772 empty bands, 150 eV screening cutoff): 13 s on 16 vCPUs (AMD EPYC).", "Our DFT code, DD-RSH-CAM single point (8 atoms, 75 k-points): 35 s on 16 vCPUs (AMD EPYC).", "Our DFT code, DD-RSH-CAM's screened stand-in single point with band energies (8 atoms, 75 k-points, bands at 2 k-points): 48 s on 16 vCPUs (AMD EPYC).", "Our DFT code, r²SCAN single point (8 atoms, 75 k-points): 6 s on 4 vCPUs (AMD EPYC).", "Our DFT code, HSE06 single point with band energies (8 atoms, 75 k-points, bands at 2 k-points): 37 s on 16 vCPUs (AMD EPYC).", "Our DFT code, r²SCAN single point with band energies (8 atoms, 5×5×5 k-mesh, bands at 4 k-points): 9 s on 4 vCPUs (AMD EPYC).", "Our DFT code, r²SCAN DFPT Γ-point phonons, permittivity and Born charges with their ground state (8 atoms, 147 k-points, further k-points of its own for the field's response): 42 s on 16 vCPUs (AMD EPYC).", "pydefect, finite-size charge corrections, 18 runs: 2 to 3 s each on 4 vCPUs, summing to 43 s.", "Its runs, timed or not, include those on the perfect crystal, and the semilocal search for the defect's structures."]}}